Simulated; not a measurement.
{"title": "SiCl₂(g) + Cl* → SiCl₃*, at a surface Si atom on Cl-covered Si₀.₅Ge₀.₅(001)-2×1, strained to the lattice of Si (−2.0%)", "sort": "insertion in a surface bond", "process": "epitaxy on Si₀.₅Ge₀.₅ from the vapour, or its doping, pretreatment or contamination", "equation": "SiCl₂(g) + Cl* → SiCl₃*", "surface": "Cl-covered Si₀.₅Ge₀.₅(001)-2×1, strained to the lattice of Si (−2.0%): rows of dimers, eight to a cell. Each dangling bond bears Cl. The site is a surface Si atom. In the equation, * marks a group on the surface.", "molecules": ["dichlorosilylene"], "series": [{"series": "insertion in a surface bond, as the crystal changes (reaction: SiCl₂(g) + Cl* → SiCl₃*; face: (001)-2×1; cover of the other sites: Cl; strain: that of growth on Si; at a surface Si atom)", "what_changes": "the crystal", "here": "Si₀.₅Ge₀.₅"}], "method": {"slab": "The slab has 7 atomic layers, and was built, before its strain, at the weighted mean of the r²SCAN+rVV10 lattice constants of Si and Ge. Its atoms are in one fixed random arrangement, apart from the site's, and other arrangements would give other values. Its lowest two layers are held, as is the underside's ending of H. The top's reconstruction and cover were chosen, and weren't tested against others. For this record DFT relaxed all but the 64 held atoms of the slab's 160 (Ge₅₅Si₅₇H₃₂Cl₁₆), in a periodic cell of 15.37 by 15.37 Å at 90° (2.36 nm²) that is 27.5 Å high.", "dft": "Plane-wave PAW DFT in our DFT code, with a cutoff of 510 eV (around which the plane waves fade out), the single k-point (0.25, 0.25), Gaussian smearing of 0.02 eV and a dipole correction. Each gas is one molecule in a box, at the same cutoff. Structures were converged on r²SCAN+rVV10's own forces, to 0.03 eV/Å unless a doubt says otherwise, by our optimiser, in which a learned potential only chooses the next point. Each energy is then a single point with a search for lower electronic states, magnetic ones included. The values in HSE06-D3(BJ), rev-vdW-DF2, RPBE and ωB97M-V are such single points on r²SCAN+rVV10's structures, and not those methods' own minima or saddles. RPBE has no dispersion term, so can put a state that dispersion binds, as it does a large adsorbed molecule, far too high.", "search": "Paths were searched with the potential PET-MAD (PET-MAD-S 1.6, learned from r²SCAN without spin), with D3(BJ) added. From 1 choice of reacting atoms it relaxed 96 poses with the bonds half made, tried to climb from 2 of them to saddles, and drove the bonds from 10 other starts, and found 10 paths, repeats included. One of the lowest paths was then tried in DFT. Each saddle has a negative curvature in DFT, and was followed down on both sides. A lower path, or another reaction altogether, may exist. Any barrier between the gas and the path's start wasn't searched for in DFT.", "clusters": "A value “on a cluster” is the slab's in ωB97M-V, plus the named method's less ωB97M-V's on H9Cl3GeSi4, which is cut from each structure around the reacting atoms, with H on its 9 cut bonds. A gas is its own cluster. Those runs are our DFT code's, all-electron and scalar-relativistic, with the functionals in x2c-TZVPPall with added diffuse functions, and with no counterpoise correction. CCSD(T) is on restricted Hartree–Fock orbitals, with a frozen core and frozen natural orbitals, in x2c-TZVPPall, and MP2 adds the step to x2c-QZVPPall with diffuse functions, without extrapolating. Whatever the cluster leaves out, such as most of a molecule's binding by dispersion, stays the hybrid's. As a test of the cut, the change from r²SCAN+rVV10 to ωB97M-V in the barrier differs by 0.01 eV between cluster and slab, or 5% of that value.", "zero_point_terms": "They are harmonic, from the vibrations of 8 atoms at and around the reacting bonds, with all the others held. Each is for r²SCAN+rVV10's own states, and needn't suit a method whose value is between others.", "warnings": "The optimiser's points go through the program's interface for dynamics, which can warn of a trajectory's energy whenever the search jumps to an unrelated structure. A real change of electronic state at a given structure shows against its single point, and is then listed as a doubt."}, "known_errors": ["This sort of step hasn't been checked against measurements. Where 17 of our saddles' energies from the gas were set against experiments, mostly for small molecules on silicon and metals, r²SCAN+rVV10 was off by 0.38 eV on average (70% of their mean size), and too low in 16. On the same structures the error was 0.30 eV (55%) in rev-vdW-DF2, 0.28 eV (51%) in RPBE.", "In 94 random steps of this kind, a second search with two to four times the tries found a path more than 0.1 eV lower, or one with no barrier, in 6, where barriers averaged 1.0 eV. Six slower ones hadn't ended, and neither search can find a mechanism that wasn't among its routes.", "On our structures, mostly of non-metals, VASP's single points repeated 133 of r²SCAN+rVV10's barriers to 0.008 eV on average (1% of their mean size), and 159 reaction energies to 0.012 eV (1%). A finer k-mesh moved such values by under 0.01 eV on average (under 1%), and by 0.17 eV at most.", "Energies are electronic ones, extrapolated to no smearing, with no zero-point, thermal or entropy terms and no spin–orbit coupling. They hold for this slab and coverage, and the slab's size wasn't varied for this case."], "reacting_bonds": {"site_and_mechanism": "the Si atom enters the Si–Cl bond", "bonds_to_form": ["Si161–Si11", "Si161–Cl159"], "bonds_to_break": ["Si11–Cl159"]}, "outcome": "One saddle was found on the path.", "values": [{"quantity": "barrier", "definition": "The energy of the saddle less that of the adsorbed complex. The path itself starts 0.04 eV above the latter, and no barrier between those two was calculated.", "eV": {"r²SCAN+rVV10": 0.33, "CCSD(T) on a cluster": 0.55, "HSE06-D3(BJ)": 0.34, "rev-vdW-DF2": 0.37, "RPBE": 0.81, "ωB97M-V": 0.52}, "agreement": "The slab's 4 methods with dispersion span 0.19 eV, or 58% of r²SCAN+rVV10's value.", "zero_point_term_to_add_eV": {"r²SCAN+rVV10": 0.0}}, {"quantity": "saddle's energy from the gas", "definition": "The energy of the saddle less that of the reactants apart. It's negative where the saddle lies below the gas's level.", "eV": {"r²SCAN+rVV10": 0.02, "CCSD(T) on a cluster": 0.23, "HSE06-D3(BJ)": -0.07, "rev-vdW-DF2": 0.1, "RPBE": 0.96, "ωB97M-V": 0.19}, "agreement": "The slab's 4 methods with dispersion disagree on the sign, and span 0.26 eV.", "zero_point_term_to_add_eV": {"r²SCAN+rVV10": 0.02}}, {"quantity": "reverse barrier", "definition": "The energy of the saddle less that of the path's end.", "eV": {"r²SCAN+rVV10": 1.72, "CCSD(T) on a cluster": 1.89, "HSE06-D3(BJ)": 1.72, "rev-vdW-DF2": 1.43, "RPBE": 1.22, "ωB97M-V": 1.72}, "agreement": "The slab's 4 methods with dispersion span 0.29 eV, or 17% of r²SCAN+rVV10's value.", "zero_point_term_to_add_eV": {"r²SCAN+rVV10": -0.05}}, {"quantity": "largest rise", "definition": "Each method's own largest rise from one state to a later one, between the reactants and the products, among the states that it calculated. In r²SCAN+rVV10 it's from the adsorbed complex to the saddle.", "eV": {"r²SCAN+rVV10": 0.33, "CCSD(T) on a cluster": 0.55, "HSE06-D3(BJ)": 0.34, "rev-vdW-DF2": 0.37, "RPBE": 0.96, "ωB97M-V": 0.52}, "agreement": "The slab's 4 methods with dispersion span 0.19 eV, or 58% of r²SCAN+rVV10's value.", "zero_point_term_to_add_eV": {"r²SCAN+rVV10": 0.0}}, {"quantity": "adsorption energy", "definition": "The energy of the adsorbed complex less that of the reactants apart. It's negative where the gas binds, before it reacts. Only places near the reacting sites were searched.", "eV": {"r²SCAN+rVV10": -0.31, "CCSD(T) on a cluster": -0.32, "HSE06-D3(BJ)": -0.41, "rev-vdW-DF2": -0.28, "RPBE": 0.15, "ωB97M-V": -0.33}, "agreement": "The slab's 4 methods with dispersion agree on the sign, and span 0.13 eV, or 42% of r²SCAN+rVV10's value. RPBE, without dispersion, has the opposite sign to r²SCAN+rVV10.", "zero_point_term_to_add_eV": {"r²SCAN+rVV10": 0.02}}, {"quantity": "reaction energy", "definition": "The energy of the path's end less that of the reactants apart. It's negative where the step releases energy. The product is the minimum in which this path ends, and may not be the lowest.", "eV": {"r²SCAN+rVV10": -1.7, "CCSD(T) on a cluster": -1.66, "HSE06-D3(BJ)": -1.79, "rev-vdW-DF2": -1.34, "RPBE": -0.26, "ωB97M-V": -1.53}, "agreement": "The slab's 4 methods with dispersion agree on the sign, and span 0.45 eV, or 26% of r²SCAN+rVV10's value. RPBE, without dispersion, has the same sign as r²SCAN+rVV10.", "zero_point_term_to_add_eV": {"r²SCAN+rVV10": 0.07}}], "rate_constants": {"about": "log₁₀ of rates in s⁻¹ over one saddle at one site, by harmonic transition-state theory. Each takes its method's energies, and r²SCAN+rVV10's quantum vibrations of the atoms that the zero-point terms cover, with those under 50 cm⁻¹ raised to that. The spread is that of the methods with dispersion. It isn't the whole error, since tunnelling, other paths, anharmonic motion and the other atoms' entropy are left out. None is given where a barrier is too low for the theory, or from a molecule that the method binds by under 3kT. They haven't been checked against measurements, and aren't rates of growth or etching.", "tables": [{"of": "From the gas over the saddle. It's for a free site and an ideal gas at 1 Torr, and holds while adsorbed molecules mostly desorb again. None is given where they would mostly fill the site.", "rates": [{"celsius": 400, "log10_per_second": {"r²SCAN+rVV10": 0.3, "CCSD(T) on a cluster": -1.3, "HSE06-D3(BJ)": 1.0, "rev-vdW-DF2": -0.3, "RPBE": -6.8, "ωB97M-V": -1.0}, "spread_in_decades": 2.3}, {"celsius": 600, "log10_per_second": {"r²SCAN+rVV10": 0.6, "CCSD(T) on a cluster": -0.7, "HSE06-D3(BJ)": 1.1, "rev-vdW-DF2": 0.1, "RPBE": -4.9, "ωB97M-V": -0.4}, "spread_in_decades": 1.8}, {"celsius": 800, "log10_per_second": {"r²SCAN+rVV10": 0.7, "CCSD(T) on a cluster": -0.3, "HSE06-D3(BJ)": 1.2, "rev-vdW-DF2": 0.4, "RPBE": -3.7, "ωB97M-V": -0.1}, "spread_in_decades": 1.5}, {"celsius": 1000, "log10_per_second": {"r²SCAN+rVV10": 0.9, "CCSD(T) on a cluster": 0.1, "HSE06-D3(BJ)": 1.3, "rev-vdW-DF2": 0.6, "RPBE": -2.8, "ωB97M-V": 0.2}, "spread_in_decades": 1.2}]}, {"of": "From the adsorbed complex over the saddle. The molecule can desorb instead, so this doesn't rank gases by how readily they react.", "rates": [{"celsius": 400, "log10_per_second": {"r²SCAN+rVV10": 9.1, "CCSD(T) on a cluster": 7.4, "HSE06-D3(BJ)": 9.0, "rev-vdW-DF2": 8.8, "RPBE": null, "ωB97M-V": 7.7}, "spread_in_decades": 1.7}, {"celsius": 600, "log10_per_second": {"r²SCAN+rVV10": 9.7, "CCSD(T) on a cluster": 8.4, "HSE06-D3(BJ)": 9.6, "rev-vdW-DF2": 9.4, "RPBE": null, "ωB97M-V": 8.6}, "spread_in_decades": 1.3}, {"celsius": 800, "log10_per_second": {"r²SCAN+rVV10": 10.0, "CCSD(T) on a cluster": 9.0, "HSE06-D3(BJ)": 10.0, "rev-vdW-DF2": null, "RPBE": null, "ωB97M-V": 9.1}}, {"celsius": 1000, "log10_per_second": {"r²SCAN+rVV10": null, "CCSD(T) on a cluster": null, "HSE06-D3(BJ)": 10.2, "rev-vdW-DF2": null, "RPBE": null, "ωB97M-V": null}}]}, {"of": "Backwards from the path's end over the saddle.", "rates": [{"celsius": 400, "log10_per_second": {"r²SCAN+rVV10": 0.8, "CCSD(T) on a cluster": -0.5, "HSE06-D3(BJ)": 0.8, "rev-vdW-DF2": 3.0, "RPBE": 4.6, "ωB97M-V": 0.8}, "spread_in_decades": 3.5}, {"celsius": 600, "log10_per_second": {"r²SCAN+rVV10": 3.7, "CCSD(T) on a cluster": 2.8, "HSE06-D3(BJ)": 3.7, "rev-vdW-DF2": 5.4, "RPBE": 6.6, "ωB97M-V": 3.7}, "spread_in_decades": 2.6}, {"celsius": 800, "log10_per_second": {"r²SCAN+rVV10": 5.6, "CCSD(T) on a cluster": 4.8, "HSE06-D3(BJ)": 5.6, "rev-vdW-DF2": 6.9, "RPBE": 7.9, "ωB97M-V": 5.6}, "spread_in_decades": 2.1}, {"celsius": 1000, "log10_per_second": {"r²SCAN+rVV10": 6.8, "CCSD(T) on a cluster": 6.2, "HSE06-D3(BJ)": 6.9, "rev-vdW-DF2": 8.0, "RPBE": 8.8, "ωB97M-V": 6.8}, "spread_in_decades": 1.8}]}]}, "states": {"about": "All of these are r²SCAN+rVV10's, unless a key names another method. An atom's number is its place in the cell, and a bonded neighbour is any atom within about 1.3 times the sum of the covalent radii, which at a saddle can be a mere contact. Energies count from the surface before the step, with any arriving gas far away. An imaginary wavenumber is from DFT's curvature along a direction that the optimiser's model gave, so its size is a lower limit. Bader's charges are left out where their basins were doubtful, and on a slab with covalent bonds between like atoms, where their signs can mislead. Löwdin's are on another scale, and are too positive by the electrons that their orbitals miss, as their mean shows. A slab's gap and edges are those of the whole thin slab at its k-points, surface states and underside included, so they aren't the material's own. Those points omit Γ, so they can overstate even the slab's gap, and serve only to compare states. Where a molecule has no bound empty level, its LUMO is a state of its box. The dipole is the whole cell's, and is positive where its positive end is on top.", "in_order": [{"state": "the surface before the step", "is": "a minimum", "lengths_Å": {"Si11–Cl159": 2.05}, "bonded_neighbours_Å": {"Si11": "Cl159 2.05, Si27 2.34, Si12 2.40, Ge23 2.37", "Cl159": "Si11 2.05"}, "loewdin_charges_e": {"Si11": 0.4, "Cl159": -0.18, "mean of all atoms": 0.04}, "gap_eV": {"r²SCAN+rVV10": 1.71, "HSE06-D3(BJ)": 2.14}, "band_edges_from_the_vacuum_eV": {"r²SCAN+rVV10": {"highest_filled": -6.29, "lowest_empty": -4.58}, "HSE06-D3(BJ)": {"highest_filled": -6.59, "lowest_empty": -4.45}}, "dipole_e_Å": -1.49}, {"state": "the arriving gas", "is": "a molecule of SiCl₂", "bonded_neighbours_Å": {"Si161": "Cl162 2.08, Cl163 2.08"}, "loewdin_charges_e": {"Si161": 0.6, "mean of all atoms": 0.06}, "homo_lumo_gap_eV": {"r²SCAN+rVV10": 3.3, "HSE06-D3(BJ)": 4.12}}, {"state": "the adsorbed complex", "is": "a minimum off the path, the lowest that was found with the gas whole, which may lie at another site", "energy_eV": -0.31, "lengths_Å": {"Si161–Cl151": 3.02, "Cl163–Cl151": 3.57}, "bonded_neighbours_Å": {"Cl151": "Ge7 2.18", "Si161": "Cl162 2.09, Cl163 2.10", "Cl163": "Si161 2.10"}, "loewdin_charges_e": {"Cl151": -0.17, "Si161": 0.53, "Cl163": -0.23, "mean of all atoms": 0.04}, "gap_eV": {"r²SCAN+rVV10": 1.71, "HSE06-D3(BJ)": 2.14}, "dipole_e_Å": -1.78}, {"state": "the path's start", "is": "a minimum", "energy_eV": -0.27, "lengths_Å": {"Si161–Si11": 4.68, "Si161–Cl159": 3.26, "Si11–Cl159": 2.07}}, {"state": "the saddle", "is": "a saddle", "energy_eV": 0.02, "lengths_Å": {"Si161–Si11": 2.78, "Si161–Cl159": 2.52, "Si11–Cl159": 2.2}, "angles_deg": {"Cl159–Si11–Si161": 60, "Si11–Cl159–Si161": 72}, "imaginary_wavenumber_per_cm": 81, "bonded_neighbours_Å": {"Si11": "Cl159 2.20, Si27 2.37, Si12 2.45, Ge23 2.38", "Cl159": "Si11 2.20, Si161 2.52", "Si161": "Cl163 2.06, Cl162 2.07, Cl159 2.52"}, "loewdin_charges_e": {"Si11": 0.3, "Cl159": -0.13, "Si161": 0.6, "mean of all atoms": 0.04}, "gap_eV": {"r²SCAN+rVV10": 1.66, "HSE06-D3(BJ)": 2.09}, "dipole_e_Å": -1.49}, {"state": "the path's end", "is": "a minimum", "energy_eV": -1.7, "lengths_Å": {"Si161–Si11": 2.34, "Si161–Cl159": 2.05, "Si11–Cl159": 3.46}, "bonded_neighbours_Å": {"Si11": "Si161 2.34, Si27 2.35, Si12 2.40, Ge23 2.38", "Cl159": "Si161 2.05", "Si161": "Cl163 2.03, Cl162 2.03, Cl159 2.05, Si11 2.34"}, "loewdin_charges_e": {"Si11": -0.02, "Cl159": -0.2, "Si161": 0.93, "mean of all atoms": 0.04}, "gap_eV": {"r²SCAN+rVV10": 1.72, "HSE06-D3(BJ)": 2.16}, "dipole_e_Å": -1.42}]}, "structures": {"about": "Positions in Å of the reacting groups and the atoms that hold them, with the vacuum along +z. The slab is periodic in its plane, so two bonded atoms may be printed a cell apart. The minima and saddles are r²SCAN+rVV10's.", "the path's start": "Si11 8.43 7.75 15.30; Si12 10.84 7.71 15.32; Ge23 7.78 5.81 14.11; Si27 7.83 9.63 14.03; Cl159 7.66 7.82 17.21; Si161 9.12 6.27 19.68; Cl162 9.51 8.16 20.50; Cl163 7.17 5.94 20.36", "the saddle": "Si11 8.40 7.73 15.40; Si12 10.85 7.73 15.33; Ge23 7.78 5.80 14.15; Si27 7.87 9.58 14.03; Cl159 6.74 8.15 16.78; Si161 8.64 7.15 18.11; Cl162 9.21 8.94 18.98; Cl163 7.52 6.25 19.60", "the path's end": "Si11 8.46 7.76 15.36; Si12 10.86 7.70 15.32; Ge23 7.77 5.80 14.19; Si27 7.85 9.64 14.09; Cl159 5.91 9.37 17.05; Si161 7.39 8.01 17.43; Cl162 8.58 8.72 18.91; Cl163 6.48 6.31 18.06"}, "run_times": ["relaxations with the learned potential PET-MAD and D3(BJ) (160 atoms): 45 s on 8 vCPUs (AMD EPYC).", "search for the step's paths with the learned potential PET-MAD and D3(BJ) (163 atoms): 577 s on 16 vCPUs (Intel Xeon).", "r²SCAN+rVV10 relaxation in our DFT code, with the learned potential PET-MAD choosing the steps, 3 runs (160 to 163 atoms): 98 to 181 s each on 16 vCPUs (AMD EPYC).", "r²SCAN+rVV10 single point in our DFT code, with a search for lower electronic states, 6 runs (160 to 163 atoms): 242 to 420 s each on 16 vCPUs (AMD EPYC).", "r²SCAN+rVV10 relaxation of a molecule in our DFT code, with the learned potential PET-MAD choosing the steps (3 atoms): 15 s on 8 vCPUs (AMD EPYC).", "r²SCAN+rVV10 single point of a molecule in our DFT code, with a search for lower electronic states (3 atoms): 24 s on 8 vCPUs (AMD EPYC).", "r²SCAN+rVV10 search for saddles and their ends in our DFT code, with the learned potential PET-MAD choosing the steps (163 atoms): 870 s on 16 vCPUs (AMD EPYC).", "rev-vdW-DF2 single point of a molecule in our DFT code, with a search for lower electronic states (3 atoms): 11 s on 8 vCPUs (AMD EPYC).", "RPBE single point of a molecule in our DFT code, with a search for lower electronic states (3 atoms): 6 s on 8 vCPUs (AMD EPYC).", "HSE06-D3(BJ) single point of a molecule in our DFT code, with a search for lower electronic states (3 atoms): 16 s on 8 vCPUs (AMD EPYC).", "ωB97M-V single point of a molecule in our DFT code, with a search for lower electronic states (3 atoms): 31 s on 8 vCPUs (AMD EPYC).", "rev-vdW-DF2 single point in our DFT code, with a search for lower electronic states (160 atoms): 154 s on 16 vCPUs (AMD EPYC).", "RPBE single point in our DFT code, with a search for lower electronic states (160 atoms): 127 s on 16 vCPUs (AMD EPYC).", "HSE06-D3(BJ) single point in our DFT code, with a search for lower electronic states (160 atoms): 28 s on one H200.", "ωB97M-V single point in our DFT code, with a search for lower electronic states (160 atoms): 102 s on one H200.", "rev-vdW-DF2 single points on 3 structures in our DFT code, with a search for lower electronic states (163 atoms): 558 s on 16 vCPUs (AMD EPYC).", "RPBE single points on 3 structures in our DFT code, with a search for lower electronic states (163 atoms): 450 s on 16 vCPUs (Intel Xeon).", "HSE06-D3(BJ) single points on 3 structures in our DFT code, with a search for lower electronic states (163 atoms): 96 s on one H200.", "ωB97M-V single points on 3 structures in our DFT code, with a search for lower electronic states (163 atoms): 299 s on one H200.", "r²SCAN+rVV10 force constants by finite differences in our DFT code, 4 runs (160 to 163 atoms): 923 to 1,587 s each on 16 vCPUs (AMD EPYC).", "r²SCAN+rVV10 force constants by finite differences in our DFT code (3 atoms): 42 s on 8 vCPUs (AMD EPYC).", "single points of a molecule or a capped cluster in HSE06-D3(BJ), ωB97M-V, r²SCAN+rVV10, in a triple-zeta basis, in our DFT code, 5 runs (3 to 17 atoms): 6 to 34 s each on 8 vCPUs (AMD EPYC).", "CCSD(T) of a molecule or a capped cluster in a triple-zeta basis, with MP2 in a quadruple-zeta one, in our DFT code, 4 runs (14 to 17 atoms): 60 to 100 s each on 16 vCPUs (AMD EPYC, Intel Xeon).", "CCSD(T) of a molecule or a capped cluster in a triple-zeta basis, with MP2 in a quadruple-zeta one, in our DFT code (3 atoms): 19 s on 8 vCPUs (Intel Xeon)."]}